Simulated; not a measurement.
{"formula": "Mg2Cd3Se5", "space_group": "I-4m2", "property": "point defect", "of": {"defect": "N on Se's site", "site": ["Se", "4f", 0, 0.5, 0.6466]}, "method": {"name": "r²SCAN+rVV10 supercell at one k-point, searched from several starting structures in PBEsol, corrected for its size, and set against HSE06's band edges", "program": "VASP 6.6.1, with our DFT code for the band edges and the permittivity, and pydefect 0.10.1 for the correction", "known_error": "Twenty-four acceptors' levels were 0.26 eV from measured ones on average, and mostly too deep, and localised holes were up to 0.8 eV too deep; formation energies were 0.5 eV off for Schottky and Frenkel pairs, nearly all in halides, and a like calculation of neutral oxygen vacancies was 0.8 eV off."}, "notes": ["Charges from +3 to −1 were calculated, in a supercell of 50 atoms whose images lie 9.6 Å apart. There, at one mean-value k-point, away from Γ, VASP relaxed 22 defect structures with PBEsol, and then, with r²SCAN+rVV10, the best at each charge that the defect held. A relaxation stops, often at its first step in the second functional, once it is predicted to gain under 4 meV more in the first or 8 meV in the second, and that gain is counted. One that runs out of steps may have up to 50 meV left. The size correction (after Kumagai and Oba) uses a static permittivity of 8.2 to 8.4 by axis. Of three sites it is on the one that is lowest at a charge of −1, by 0.02 and 0.52 eV in PBEsol. Its other charges were started only there, and on another site its levels may differ.", "N₂ is taken as no richer than at 1000 K and 1 bar, and all else is at 0 K.", "Only the nearest neighbours are listed, so longer bonds may be left out.", "The remaining notes are on the crystal's structure and ground state.", "The gap in r²SCAN+rVV10 is typically 20 to 30% too narrow, by our tests."], "caution": "Some of these results are doubtful; see the notes after them.", "values": {"host_band_gap_eV": 2.25, "stable_charges": [0, -1], "further_charges_may_be_stable": true, "transition_levels": [{"charges": "0/-1", "above_valence_band_eV": 0.44, "below_conduction_band_eV": 1.82, "kind": "hole localised at the defect"}], "formation_energy_with_fermi_level_at_valence_band_top_eV": {"+3": 3.41, "+2": 3.21, "+1": 3.21, "0": 3.17, "-1": 3.61}, "formation_energy_with_fermi_level_in_mid_gap_eV": 2.48, "growth_for_these_energies": {"favours_the_defect": "most", "chemical_potentials_from_elements_at_0_K_eV": {"N": -1.03, "Se": -1.45}, "in_equilibrium_with": ["the phases into which the crystal would decompose, in its place", "elemental Cd", "N₂ gas at 1000 K and 1 bar", "solid CdSe from the Materials Project"]}, "unpaired_electrons": {"0": 1, "-1": 0}}, "structure": {"cell": {"a": 4.272, "c": 30.034}, "sites": [["Mg", "4e", 0, 0, 0.4008], ["Cd", "2a", 0, 0, 0], ["Cd", "4e", 0, 0, 0.1984], ["Se", "2c", 0, 0.5, 0.25], ["Se", "4f", 0, 0.5, 0.0518], ["Se", "4f", 0, 0.5, 0.6466]], "relaxed_in": "r²SCAN+rVV10", "starting_structure": "a calculated one, made by putting other elements into a structure from the Materials Project or the Crystallography Open Database and relaxing it with the learned potential PET-OMat"}, "ground_state": {"method": "r²SCAN+rVV10", "program": "our DFT code", "energy_above_hull_meV_per_atom": 12, "magnetic_order": "none"}, "notes_on_the_results": {"notes": ["Aligned by the mean electrostatic potential, HSE06's valence-band top lies 0.30 eV below r²SCAN+rVV10's, and its conduction-band bottom 0.18 eV above r²SCAN+rVV10's, whose gap is 1.78 eV with the supercell's settings. Unless it is said below, a deep level stays put while those edges move, so its depth changes by that edge's shift.", "At the level (0/−1) the hole is localised on a single N (one with 2 Cd and 2 Mg neighbours). Its energy is taken from the orbital that it empties, in the distorted cell with that orbital filled, since r²SCAN would spread it out, and moves with the valence-band top from r²SCAN to HSE06. In our tests holes that spread this far over their neighbours came out 0.2 to 0.3 eV too deep in a cell of the usual size. It isn't known whether the defect can turn positive, since no starting structure put a second hole into the first one's distortion.", "At a charge of −1, it has 2 Mg at 2.02 Å and 2 Cd at 2.18 Å, where Se had 2 Mg at 2.57 Å and 2 Cd at 2.64 Å. At a charge of 0 the defect has the localised hole. 40% of its orbital is on one N, with 18% in all on two Se and 15% in all on two Cd nearby. The N's 2 bonds to Mg, of 2.02 Å, lengthen by 0.06 Å, and its 2 bonds to Cd, of 2.18 Å, lengthen by between 0.06 and 0.08 Å.", "At a charge of +1 it or the atoms near it can rearrange, but the best such structure that was found misses being stable by 0.04 eV where it comes nearest: it has 1 Se at 1.98 Å, 2 Mg at 2.05 to 2.08 Å and 1 Cd at 2.25 Å, where Se had 2 Mg at 2.57 Å and 2 Cd at 2.64 Å (of which 1 Cd is now 4.52 Å away), and lies 1.2 Å off the site, and one Se atom has moved 1.1 Å towards the defect's site.", "These energies put the crystal 12 meV per atom above its competing phases of other formulas, which is within the functional's error, so it is taken as level with them, which narrows the chemical potentials' range or fixes them.", "The following capture's numbers are only for information, and aren't settled, since the carrier is loosely trapped, and in GaN such a one's emission came out 0.8 eV too low. At a charge of 0 the defect can capture an electron from the conduction-band bottom, which frees 1.82 eV. The atoms then move, by 2.9 amu^½ Å in mass-weighted distance, and give 0.30 eV to phonons, so the emission peaks at 1.52 eV. Of that relaxation, 0.10 eV is the correction for the cell's size, mostly for the ions' polarisation beyond it. The motion and its forces are only those within the cell. By the forces that set off that motion, the phonons' mean energy is 31 meV, and so the Huang–Rhys factor is 9.6. That makes the band 0.22 eV wide at half its height in the cold, and 0.31 eV at 300 K. The two states' parabolas cross 2.0 eV up, which is the classical barrier to capture without light. Any error in HSE06's gap passes into these energies."]}, "run_times": {"this_property": ["Our DFT code, r²SCAN single point, 2 runs (10 atoms): 13 s (49 k-points) and 19 s (144 k-points) on 4 vCPUs (AMD EPYC).", "Our DFT code, r²SCAN single point with band energies, 2 runs (10 atoms, 49 k-points): 12 s (bands at 3 k-points) and 20 s (bands at 33 k-points) on 4 vCPUs (AMD EPYC).", "Our DFT code, HSE06 single point (10 atoms, 49 k-points): 53 s on 16 vCPUs (AMD EPYC).", "Our DFT code, r²SCAN single point with band energies (10 atoms, 81 k-points, bands at 4 k-points): 10 s on 4 vCPUs (Intel Xeon 6975P-C).", "Our DFT code, r²SCAN DFPT Γ-point phonons, permittivity and Born charges with their ground state (10 atoms, 81 k-points, further k-points of its own for the field's response): 3.2 min on 4 vCPUs (Intel Xeon 6975P-C).", "pydefect, finite-size charge corrections, 32 runs: 2 to 4 s each on 4 vCPUs (AMD EPYC), summing to 72 s.", "Its runs, timed or not, include those on the perfect crystal, and any on an element, but not those behind its hull of competing phases."]}}